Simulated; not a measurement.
{"formula": "Ni2RuIr", "space_group": "I-4m2", "property": "plasma frequency and Fermi velocity", "method": {"name": "r²SCAN", "program": "The DFT code and BoltzTraP2 26.3.1", "known_error": "In our tests on 28 metals, its plasma frequencies missed the measured ones by 13% in the median and were mostly too high, most of all in the magnets Fe and FeSn, at 1.7 and 2.6 times the measured."}, "notes": ["BoltzTraP2 interpolated the bands from 330 irreducible k-points. The sums over the Fermi surface are at 300 K, without spin–orbit coupling. The plasma frequency is Drude's, unscreened. All electrons are taken to have one mean free path λ, which isn't calculated. Correlations that make electrons heavier are left out."], "values": {"plasma_frequency_eV": 5.88, "rms_fermi_velocity_1e5_m_per_s": 4.3, "resistivity_times_mean_free_path_1e-16_ohm_m2": 6.53, "lowest_plasma_frequency_eV": 3.42, "highest_plasma_frequency_eV": 6.79, "resistivity_times_mean_free_path_along_best_axis_1e-16_ohm_m2": 5.11, "resistivity_times_mean_free_path_along_worst_axis_1e-16_ohm_m2": 14.7}, "structure": {"cell": {"a": 3.609, "c": 7.48}, "sites": [["Ni", "2a", 0, 0, 0], ["Ni", "2c", 0, 0.5, 0.25], ["Ru", "2b", 0, 0, 0.5], ["Ir", "2d", 0, 0.5, 0.75]], "relaxed_in": "r²SCAN", "starting_structure": "a calculated one from the Alexandria database"}, "ground_state": {"method": "r²SCAN", "program": "dft", "energy_above_hull_meV_per_atom": 41, "magnetic_order": "none"}, "notes_on_the_results": {"notes": ["The plasma frequency is 6.79 eV in the ab plane and 3.42 along c, with a root mean square of 5.88. On their own k-mesh, these sums have 0.87 states per eV and atom at the Fermi level.", "The resistivity times λ is 5.11 × 10⁻¹⁶ Ω m² in the ab plane and 14.7 along c, with a harmonic mean of 6.53."]}, "run_times": {"this_property": ["r²SCAN single point with band energies, 3 runs (4 atoms, 972 k-points): from 14 s (bands at 153 k-points) to 18 s (bands at 320 k-points) on 4 vCPUs (AMD EPYC), summing to 50 s.", "BoltzTraP2, band interpolation and Boltzmann transport, 2 runs (4 atoms): 8 s (4 bands, 153 irreducible k-points) and 8 s (5 bands, 330 irreducible k-points) on 4 vCPUs (AMD EPYC).", "Together these used 4.4 vCPU-minutes."]}}